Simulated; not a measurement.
{"formula": "TiSi2O6", "space_group": "C2/c", "property": "lattice thermal conductivity", "of": {"temperature_K": 300}, "method": {"name": "the phonons' Boltzmann equation with three-phonon, four-phonon and isotope scattering, and wave-like tunnelling between branches, on forces from r²SCAN", "program": "The DFT code, phono3py 4.13 and FourPhonon 1.3, with our own scripts for the force constants", "known_error": "In our test of r²SCAN near 300 K on 44 crystals that are bonded in three dimensions, it lay typically 13% above single crystals' measured values and 50% above polycrystals', and one in ten was off by a factor of 2."}, "notes": ["The crystal is taken as perfectly ordered, and any mixing of its elements on one kind of site, as in a solid solution, would usually lower the conductivity, and greatly if their masses differ widely.", "The conductivity is a mean over directions, for the perfect lattice as it is at 0 K, whether or not that survives to this temperature.", "The force constants were fitted to the forces in 78 randomly displaced supercells, with Born charges found by perturbation theory with r²SCAN.", "The strongest bonds set the cubic forces' share, which says little of a loosely held atom.", "The carriers' medians are weighted by the heat that each mode carries, and that of the free path needn't be the product of the other two. These medians follow whichever modes still carry the heat, so more scattering can raise them.", "Branches are counted from the lowest at each wavevector.", "The phonons' mesh has 350 wavevectors, and a listed mode's share of the heat is that of all its equivalent wavevectors together. The modes nearest Γ also stand for the longer waves that the mesh misses, so their shares, and those of the lowest frequencies, depend on the mesh.", "Tunnelling between branches is in the conductivity, and is left out of the shares of the heat and of the medians.", "The grains' walls are taken to scatter every phonon. The values by axis within one grain have the bulk crystal's tunnelling.", "An element's sites are numbered in the order in which the structure lists them.", "Wavevectors q are in the reciprocal axes of the conventional cell.", "The remaining notes are on the crystal's structure and ground state.", "In a wide-gap oxide of Ti, V, Nb, Ta, Mo or W, the gap in r²SCAN is typically 0 to 15% below the measured edge of absorption, by our tests."], "values": {"conductivity_W_per_m_K": 10, "conductivity_by_axis_W_per_m_K": {"a": 8.7, "b": 8.8, "c": 14}, "principal_conductivities_W_per_m_K": [8.4, 8.8, 14], "isotopically_pure_conductivity_W_per_m_K": 11, "conductivity_in_100_nm_grains_W_per_m_K": 7.2, "conductivity_by_axis_within_one_100_nm_grain_W_per_m_K": {"a": 5.6, "b": 5.8, "c": 10}, "frequency_below_which_heat_is_carried_in_100_nm_grains_cm-1": {"50%": 125, "90%": 347}, "percent_of_heat_by_the_lowest_three_branches_in_100_nm_grains": 50, "lattice_thermal_diffusivity_mm2_per_s": 4.7, "isochoric_heat_capacity_MJ_per_m3_K": 2.24, "heat_carriers": {"median_free_path_nm": 32, "median_speed_km_per_s": 3.9, "median_lifetime_ps": 8.1, "percent_of_heat_capacity_that_carries_half_the_heat": 1.4}, "frequency_below_which_heat_is_carried_cm-1": {"50%": 93, "90%": 286}, "percent_of_heat_by_frequency_cm-1": {"0 to 50": 18, "50 to 100": 39, "100 to 150": 13, "150 to 200": 8, "200 to 250": 9, "250 to 300": 4, "300 to 350": 2, "350 to 400": 1, "400 to 450": 1, "over 450": 4}, "percent_of_heat_by_branch": {"1": 23, "2": 25, "3": 16, "4": 3, "5": 3, "6": 3, "7 to 54": 26}, "modes_that_carry_the_most_heat": [{"branch": 3, "at": "q = (1/5, 0, 0)", "equivalent_wavevectors": 2, "frequency_cm-1": 60, "speed_km_per_s": 7.8, "lifetime_ps": 34, "percent_of_heat": 3.7}, {"branch": 1, "at": "q = (0, 0, 1/7)", "equivalent_wavevectors": 2, "frequency_cm-1": 43, "speed_km_per_s": 4.5, "lifetime_ps": 58, "percent_of_heat": 2.8}, {"branch": 3, "at": "q = (0, 1/5, 0)", "equivalent_wavevectors": 2, "frequency_cm-1": 59, "speed_km_per_s": 7.4, "lifetime_ps": 23, "percent_of_heat": 2.5}, {"branch": 2, "at": "q = (1/5, 1/5, 0)", "equivalent_wavevectors": 4, "frequency_cm-1": 48, "speed_km_per_s": 4.4, "lifetime_ps": 37, "percent_of_heat": 2.5}, {"branch": 2, "at": "q = (0, 0, 1/7)", "equivalent_wavevectors": 2, "frequency_cm-1": 44, "speed_km_per_s": 4.6, "lifetime_ps": 47, "percent_of_heat": 2.4}, {"branch": 3, "at": "q = (0, 1/5, 1/7)", "equivalent_wavevectors": 4, "frequency_cm-1": 95, "speed_km_per_s": 6.9, "lifetime_ps": 13, "percent_of_heat": 2.2}, {"branch": 1, "at": "q = (0, 1/5, 0)", "equivalent_wavevectors": 2, "frequency_cm-1": 33, "speed_km_per_s": 3.9, "lifetime_ps": 65, "percent_of_heat": 1.9}, {"branch": 1, "at": "q = (1/5, 0, 0)", "equivalent_wavevectors": 2, "frequency_cm-1": 31, "speed_km_per_s": 4.2, "lifetime_ps": 52, "percent_of_heat": 1.7}], "heat_capacity_weighted_anharmonic_linewidth_percent_of_frequency": 1.2, "cubic_forces_at_classical_thermal_displacements_percent_of_harmonic": 13, "four_phonon_percent_of_heat_carrying_phonons_scattering": 13, "tunnelling_percent_of_conductivity": 4}, "structure": {"cell": {"a": 9.615, "b": 8.729, "c": 5.312, "beta": 109.93}, "sites": [["Ti", "4e", 0, 0.1083, 0.25], ["Si", "8f", 0.2017, 0.4164, 0.2499], ["O", "8f", 0.1166, 0.0697, 0.6332], ["O", "8f", 0.1397, 0.2422, 0.2226], ["O", "8f", 0.1419, 0.4931, 0.9574]], "relaxed_in": "r²SCAN", "starting_structure": "a calculated one from the Materials Project"}, "ground_state": {"method": "r²SCAN", "program": "dft", "energy_above_hull_meV_per_atom": 24, "magnetic_order": "none"}, "notes_on_the_results": {"notes": ["The direction of the lowest principal value lies 8° from the normal to b and c.", "The conductivity would be 16% higher without four-phonon scattering, and 1% lower in the relaxation-time approximation.", "Our own correction for the longest sound waves, which phono3py's mesh samples poorly, gives 14% of the conductivity.", "Tunnelling isn't calculated again for the mean values without four-phonon scattering, with one isotope of each element and in grains, but is held at 0.46 W/(m K).", "By the fitted force constants, the lowest optical mode at Γ is 114 cm⁻¹, with 86% of its kinetic energy on O (66% on O3 and 18% on O2); and the lowest mode of the waves that double the cell, at q = (1/2, 1/2, 1/2), is 59 cm⁻¹, with 58% of its kinetic energy on O (31% on O2 and 18% on O3), 25% on Ti and 17% on Si.", "A separate calculation of its harmonic spectrum, by frozen waves, found no imaginary mode at its own wavevectors."]}, "run_times": {"this_property": ["Drawing of randomly displaced supercells: 2 s on 4 vCPUs (AMD EPYC).", "r²SCAN single point, 62 runs: from 6 s (54 atoms, 2×2×2 k-mesh) to 21 s (90 atoms, 2×2×2 k-mesh) on 16 vCPUs, summing to 12 min.", "r²SCAN single point, 20 runs: from 13 s (54 atoms, 6 k-points) to 23 s (72 atoms, 4 k-points) on 4 vCPUs (AMD EPYC), summing to 5.6 min.", "r²SCAN DFPT permittivity and Born charges with their ground state (18 atoms, 48 k-points, further k-points of its own for the field's response): 3 s on one H100 GPU.", "phono3py and FourPhonon, phonon Boltzmann transport with three-phonon scattering and randomly sampled four-phonon processes, after a fit of force constants to given forces (18 atoms, 350 three-phonon q-points): 4.7 min on 16 vCPUs (Intel Xeon).", "Together these used 4.9 vCPU-hours and 3 s of an H100."]}}